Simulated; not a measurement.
{"formula": "KAlAs2O7", "space_group": "P-1", "property": "orbital make-up of the electronic states", "method": {"name": "r²SCAN, with Löwdin's projections of the states", "program": "our DFT code", "known_error": "In our tests on 61 crystals, our DFT code and VASP agreed within 0.05 eV on a centre and 1 point on a share nine times in ten, but another choice of orbitals often changes a share by 10 to 60% of itself, and typically moves a centre by 0.1 eV, or by 0.3 for an early metal's d and 0.7 for a metal's p."}, "notes": ["Our DFT code projects the states on free atoms' orbitals, made orthogonal by Löwdin's method, and our own script averages over energy, so counts and shares are approximate.", "A shell's centre is the mean energy of the middle 80% of its filled states, over all its element's atoms, and its marks are the means around their 10% and 90% points. Its count includes its share of the bonds, so a formally empty shell has one too.", "What a shell has below the lowest energy that is counted, as in the 2s bands of N, O and F, is left out, so its count can be short.", "Energies are from the valence-band top, and states are counted down to −12 eV, or −17 for K 3p and As 4s. A shell may have gaps between its marks, so its centre is a mean and needn't be a level. Weight in a distant band can pull a mark far out, and the centre too.", "The shares of the highest filled and the lowest empty state are means over any states that are degenerate with them. Those within 0.3 eV can differ, since a flatter band nearby can outweigh that state.", "The remaining notes are on the crystal's structure and ground state.", "The gap in r²SCAN is typically 20 to 30% too narrow, by our tests."], "caution": "Some of these results are doubtful; see the notes after them.", "structure": {"cell": {"a": 6.21, "b": 6.3, "c": 8.142, "alpha": 96.43, "beta": 104.74, "gamma": 102.87}, "sites": [["K", "1a", 0, 0, 0], ["K", "1b", 0, 0, 0.5], ["Al", "2i", 0.3763, 0.692, 0.2259], ["As", "2i", 0.173, 0.4678, 0.8109], ["As", "2i", 0.4872, 0.2459, 0.3357], ["O", "2i", 0.0955, 0.6909, 0.2775], ["O", "2i", 0.2153, 0.6503, 0.9865], ["O", "2i", 0.2235, 0.6282, 0.6512], ["O", "2i", 0.3191, 0.3825, 0.2198], ["O", "2i", 0.3371, 0.2898, 0.8212], ["O", "2i", 0.4216, 0.9947, 0.2203], ["O", "2i", 0.4564, 0.2468, 0.5328]], "relaxed_in": "r²SCAN", "starting_structure": "a measured one from the Crystallography Open Database"}, "values": {"filled_shells": {"K 3p": {"electrons_per_atom": 6.0, "centre_eV": -11.12, "lower_mark_eV": -11.4, "upper_mark_eV": -10.8}, "Al 3p": {"electrons_per_atom": 0.7, "centre_eV": -4.57, "lower_mark_eV": -7.9, "upper_mark_eV": -1.9}, "As 4s": {"electrons_per_atom": 0.5, "centre_eV": -8.76, "lower_mark_eV": -9.7, "upper_mark_eV": -6.5}, "As 4p": {"electrons_per_atom": 1.2, "centre_eV": -4.8, "lower_mark_eV": -6.7, "upper_mark_eV": -2.2}, "O 2p": {"electrons_per_atom": 5.0, "centre_eV": -2.36, "lower_mark_eV": -6.2, "upper_mark_eV": -0.5}}, "shares_within_0.3_eV_of_the_valence_band_top_percent": {"O 2p": 98, "the rest": 1}, "shares_within_0.3_eV_of_the_conduction_band_bottom_percent": {"As 4s": 23, "O 2p": 23, "As 4p": 2, "Al 3p": 1, "the rest": 52}, "shares_of_the_highest_filled_state_percent": {"O 2p": 99, "the rest": 1}, "shares_of_the_lowest_empty_state_percent": {"As 4s": 22, "O 2p": 20, "As 4p": 1, "the rest": 57}}, "ground_state": {"method": "r²SCAN", "program": "our DFT code", "energy_above_hull_meV_per_atom": 0, "magnetic_order": "none"}, "notes_on_the_results": {"notes": ["The highest energy at which K 3p holds most of the states is −10.77 eV, and the next band begins 0.85 eV above that.", "The rest of the states lies in shells that aren't named, such as most elements' outer s, or in no orbital, as between the atoms. At the conduction-band bottom it is so large that the named shells are a poor description. Most metals' empty p shells aren't projected on, so their neighbours' counts and shares take in part of that weight."]}, "run_times": {"this_property": ["Our DFT code, r²SCAN single point with density of states (22 atoms, 80 k-points, 630-point k-mesh for the density of states): 57 s on 16 vCPUs (AMD EPYC)."]}}